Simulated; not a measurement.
{"formula": "K2SrPuO4", "space_group": "P2/m", "property": "refractive index and optical absorption", "method": {"name": "r²SCAN by independent particles, moved to HSE06's gap, without excitons, local fields, phonons or spin–orbit coupling", "program": "dft", "known_error": "We have no test on magnets, and in our tests on 54 other crystals with direct gaps over 1.2 eV, it missed the refractive index measured below the gap by 3% on average."}, "notes": ["Spin–orbit coupling, which is left out, splits a partly filled f shell, and may change the gap and this spectrum markedly.", "The onsets share the error of HSE06's gap. We have no test on such magnets, and in our tests on four magnetic dioxides of actinides HSE06 missed the measured gap by 0.3 eV on average.", "The remaining notes are on the crystal's structure and ground state.", "A partly filled 5f shell has several states in r²SCAN, and a calculation can end in one that is up to 0.1 eV per atom above the lowest, with another gap and another ranking of the magnetic orders.", "r²SCAN puts the filled 5f levels of plutonium too high and the empty ones too low, so the real gap may be much wider than r²SCAN's, as it was by 1.5 to 2 eV in our tests of three dioxides.", "With spin–orbit coupling a gap in r²SCAN is usually too narrow, so it needn't be nearer the real one than the gap without.", "r²SCAN can choose the wrong magnetic order, or give one to a crystal that really has none."], "caution": "Some of these results are doubtful; see the notes after them.", "structure": {"cell": {"a": 6.255, "b": 3.603, "c": 6.529, "beta": 108.89}, "sites": [["K", "1a", 0, 0, 0], ["K", "1e", 0.5, 0.5, 0], ["Sr", "1f", 0, 0.5, 0.5], ["Pu", "1g", 0.5, 0, 0.5], ["O", "2m", 0.2703, 0, 0.6884], ["O", "2n", 0.2903, 0.5, 0.3072]], "relaxed_in": "r²SCAN", "starting_structure": "a calculated one from the Alexandria database"}, "values": {"refractive_index_at_long_wavelengths": 1.81, "electronic_permittivity": 3.29, "refractive_index_at_589_nm": 1.85, "refractive_index_at_589_nm_by_polarisation": {"at 41° from c": 1.76, "along b": 1.87, "at 22° from a": 1.91}, "birefringence_at_long_wavelengths": 0.137, "birefringence_at_589_nm": 0.153, "abbe_number": 34, "onset_of_direct_absorption_at_1_per_μm_eV": 3.49, "onset_above_band_gap_eV": 0.13, "onset_of_direct_absorption_at_10_per_μm_eV": 5.25, "direct_absorption_at_589_nm_per_μm": 0, "efficiency_of_an_ideal_solar_cell_0.5_μm_thick_by_direct_absorption_percent": 1.1}, "ground_state": {"method": "r²SCAN", "program": "dft", "energy_above_hull_meV_per_atom": 0, "magnetic_order": "antiferromagnetic"}, "notes_on_the_results": {"notes": ["Every transition is moved up by 1.99 eV, which makes the least direct gap 3.47 eV, as in HSE06. The band gap in HSE06 is 3.36 eV, and without phonons nothing is absorbed between the two.", "The transition across r²SCAN's least direct gap is forbidden or nearly so: its Kane energy 2|p|²/m is under 0.01 eV. No transition at that point up to 3.0 eV higher has a mean Kane energy of 1 eV.", "Some polarisation reaches 1 per μm at 3.47 eV, and each has done so by 3.58 eV. But they don't all reach it at once until 3.93 eV.", "Up to 10 eV, the mean ε₂, smoothed by 0.1 eV, has peaks of 1.8 at 5.8 eV, 3.8 at 7.2 eV, 2.9 at 8.1 eV and 2.9 at 8.8 eV.", "The shift exceeds the gap that it corrects, so the strength of the absorption near the edge is uncertain. Where that absorption is strong, the index is uncertain too, even at long wavelengths. In a magnet one shift for all transitions is crude, and those within an ion's own shell, which colour many such crystals, are missing. With Pu, spin–orbit coupling could lower the edge by anything from almost nothing to about 1.2 eV, and no value from this spectrum is corrected for that. If p, d or f levels of Pu form a band edge, spin–orbit coupling mixes them, which can brighten a weak or forbidden transition, though not one that parity forbids, and can shrink the spread between polarisations. r²SCAN misplaces the f levels of Pu, so the transitions from or to them are unreliable.", "The remaining notes are on the crystal's structure and ground state.", "The ground state's moments on plutonium are the spins alone, without the orbital moments that spin–orbit coupling brings. The real moments on plutonium, and their order, may be quite different, or they may vanish."]}, "run_times": {"this_property": ["HSE06 single point with band energies, 2 runs (16 atoms, 3×3×3 k-mesh, spin-polarised): 2.8 min (bands at 5 k-points) and 4.2 min (bands at 6 k-points) on 16 vCPUs (AMD EPYC).", "PBEsol+U single point, 2 runs (16 atoms, 2×2×2 k-mesh, spin-polarised): 9 to 13 s each on 4 vCPUs (Intel Xeon).", "PBEsol+U search for the lowest filling of the orbitals (16 atoms, 2×2×2 k-mesh, spin-polarised, light settings): 66 s on 4 vCPUs (Intel Xeon).", "r²SCAN single point with independent-particle optics, 2 runs (16 atoms, 5×5×5 k-mesh, spin-polarised): 19 s (1 k-point for the optics, 56 empty bands) and 8.9 min (90 empty bands, k·p interpolation between the k-points) on 16 vCPUs (AMD EPYC).", "Together these used 4.4 vCPU-hours."]}}